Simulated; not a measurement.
{"formula": "YRu3Si2", "space_group": "P6/mmm", "property": "magnetic ground state among collinear orders", "method": {"name": "r²SCAN", "program": "dft", "known_error": "On metals with no moment on V to Ni or in an f shell in our tests, it told rightly whether a magnet has a net moment or is an antiferromagnet in 4 of 7, gave moments to 7 of 18 that have no magnetic order, and made weak magnets' moments several times too large. Its competing phases and elements may have used one too. Put on one zero, their energies agreed within 0.13 meV per atom in nine of ten, but about one magnetic run in fifty ended in another state."}, "notes": ["The moments are spins alone, and a site's is that within a sphere whose radius is about 0.4 of its atom's shortest bond."], "caution": "Some of these results are doubtful; see the notes after them.", "structure": {"cell": {"a": 5.52, "c": 3.63}, "sites": [["Y", "1a", 0, 0, 0], ["Ru", "3g", 0.5, 0, 0.5], ["Si", "2c", "1/3", "2/3", 0]], "relaxed_in": "r²SCAN", "starting_structure": "a calculated one from the Materials Project"}, "values": {"magnetic_order": "ferromagnetic", "kind_of_order_is_decided_in_this_method": false, "net_moment_μB_per_formula_unit": 0.95, "magnetisation_T": 0.12, "site_moments_μB": {"Y": -0.07, "Ru": 0.34}, "spin_polarisation_at_fermi_level_percent": -22, "list_of_orders": [{"order": "parallel spins", "energy_meV_per_magnetic_atom": 0}, {"order": "spins opposed in all of the Ru–Ru pairs at 3.61 Å", "energy_meV_per_magnetic_atom": 2.9}, {"order": "no moments", "energy_meV_per_magnetic_atom": 9.6}]}, "ground_state": {"method": "r²SCAN", "program": "dft", "energy_above_hull_meV_per_atom": 113}, "notes_on_the_results": {"notes": ["By their coarse meshes of k-points, the list's energies can be several meV off.", "The polarisation is averaged over about 0.1 eV, and is negative since it favours the minority spin.", "The magnetic order is undecided, since the lowest states are too close to rank with confidence. One of them has opposed spins and no net moment, and the values are for another. DFT often gives a metal weak moments that the real one lacks, so this one's may not be real.", "This is the lowest state found from eight collinear starts. The list's distances and energies, per Ru, are from rougher runs with fewer k-points, on the structure relaxed from parallel spins. With the two compared states relaxed and with the full k-points, the best other state lies 3.2 meV per Ru higher.", "The ground state leaves out spin–orbit coupling, which is strong on Ru, and can change or remove the moments, and with them the order and any gap."]}}